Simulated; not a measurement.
{"formula": "NbRhGe", "space_group": "Pnma", "property": "band gap", "method": {"name": "HSE06, without phonons or spin–orbit coupling", "program": "dft", "known_error": "In our tests HSE06 closed several narrow gaps, of up to 0.3 eV, and an optical one of 0.75 eV. A zero can also be false where the real crystal has a lower symmetry."}, "structure": {"cell": {"a": 6.471, "b": 3.838, "c": 7.434}, "sites": [["Nb", "4c", 0.0275, 0.25, 0.1784], ["Rh", "4c", 0.1431, 0.25, 0.562], ["Ge", "4c", 0.261, 0.25, 0.8761]], "relaxed_in": "r²SCAN", "starting_structure": "a calculated one from the Materials Project"}, "values": {"band_gap_eV": 0.0}, "ground_state": {"method": "r²SCAN", "program": "dft", "energy_above_hull_meV_per_atom": 0, "band_gap_eV": 0.0, "magnetic_order": "none"}, "notes_on_the_results": {"notes": ["The valence and conduction bands overlap, by at least 0.47 eV."]}, "run_times": {"this_property": ["HSE06 single point with band energies (12 atoms, 108 k-points, bands at 9 k-points): 3.7 min on 16 vCPUs (AMD EPYC)."]}}